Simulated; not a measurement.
{"formula": "La8GeAs3Se4", "space_group": "R-3m", "property": "surface energy and work function", "of": {"face": "(0 0 0 1)", "terminations": ["half a plane of Se, with 4 La at 1.84 Å beneath it as cut", "half a plane of Se, with 4 La at 1.84 Å beneath it as cut"]}, "method": {"name": "r²SCAN+rVV10 on a slab", "program": "dft", "known_error": "In our r²SCAN tests, work functions were 0.2 eV too low on average and up to 0.7 (37 faces of 16 crystals), and five elements' mean surface energies within 21% of measurement; compounds' are untested."}, "notes": ["The surface stress is rough: in our test on one face of a metal, it went from 0.8 to 1.9 N/m with the mesh and the thickness.", "The cut leaves half of one plane on each side, and a face that ends in a whole plane can have very different values.", "The cut breaks 18.3 La–Se (3.10 to 3.12 Å) bonds per nm², for the two new faces together.", "The slab's two sides end in the same planes, but their atoms may lie differently, so its energy and stress are their means, and any pair of numbers has one for each.", "The slab is bare and stoichiometric. A learned potential (PET-OMat) chose its cut and starting positions, from which r²SCAN+rVV10 relaxed it, with its middle held. A reconstruction may have been missed, and no other thickness was tried."], "caution": "Some of these results are doubtful; see the notes after them.", "values": {"mean_surface_energy_J_per_m2": 1.24, "work_function_eV": [3.95, 3.96], "mean_tensile_surface_stress_averaged_over_directions_N_per_m": 0.0, "outer_atoms_move_out_from_slab_middle_A": [{"Se": -0.18}, {"Se": -0.19}]}, "structure": {"cell": {"a": 8.691, "c": 21.285}, "sites": [["La", "6c", 0, 0, 0.253], ["La", "18h", 0.1658, 0.8342, 0.0803], ["Ge", "3a", 0, 0, 0], ["As", "9e", 0.5, 0, 0], ["Se", "3b", 0, 0, 0.5], ["Se", "9d", 0.5, 0, 0.5]], "relaxed_in": "r²SCAN+rVV10", "starting_structure": "a calculated one from the Alexandria database", "slab": {"atoms": 32, "thickness_A": 14.2, "surface_cell": {"a": 8.69, "b": 8.69, "gamma": 120.0}}}, "ground_state": {"method": "r²SCAN+rVV10", "program": "dft", "energy_above_hull_meV_per_atom": 1, "magnetic_order": "none"}, "notes_on_the_results": {"notes": ["Those differ slightly, which adds to the error of any difference between the runs, and can by itself fail a check."]}, "run_times": {"this_property": ["The learned potential PET-OMat, first guess at the structure, which DFT may not use (16 atoms): 8 s on 4 vCPUs (AMD EPYC).", "The learned potential PET-OMat, screening and relaxations of candidate slabs, 3 runs (at most 112 atoms): from 38 s (1 face) to 1.9 min (12 faces) on 16 vCPUs (Intel Xeon), summing to 3.2 min.", "r²SCAN+rVV10 relaxation in a fixed cell, 2 runs (32 atoms, 25 k-points, cell with vacuum): 94 s (5 steps) and 97 s (4 steps) on 16 vCPUs (Intel Xeon).", "r²SCAN+rVV10 single point, 5 runs: from 62 s (16 atoms, 490 k-points) to 2.8 min (16 atoms, 539 k-points) on 16 vCPUs (Intel Xeon), summing to 8.2 min.", "r²SCAN+rVV10 relaxation in a fixed cell (32 atoms, 25 k-points, cell with vacuum, 4 steps): 6.9 min on 16 vCPUs (AMD EPYC).", "r²SCAN+rVV10 single point (32 atoms, 49 k-points, cell with vacuum): 5.2 min on 16 vCPUs (Intel Xeon).", "Together these used 7.1 vCPU-hours.", "These runs were for 3 cuts of its faces together."]}}